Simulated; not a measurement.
{"material": "amorphous Si₃N₄", "defect": "Pb in place of Si", "method": "These results are calculated by density functional theory, in the hybrid HSE06 unless a key names another functional. The film is modelled by 6 periodic cells, with no surface, which were chosen from 32 for a low energy, a wide gap and few dangling bonds. First learned NEP potentials quenched them from the melt at about 20 K/ps and a chosen density, with springs against gas molecules, and the learned PET-MAD-S 1.6 annealed those. r²SCAN then aged each by keeping whichever of over 100 local disturbances lowered it, and r²SCAN+rVV10 relaxed it to zero stress. Plain r²SCAN then relaxed its atoms once more. Each site is a random Si atom of a cell. The film only relaxes about the defect, and isn't melted or annealed with it, so an impurity that was there during growth may be bonded otherwise. Our plane-wave PAW DFT code relaxed each charge at fixed volume and spin, first in r²SCAN (500 eV) from distorted starts and from the neighbouring charges' structures, and then in HSE06 (450 eV) from the best of those, at Γ. Spin–orbit coupling and zero-point motion are left out. Charged cells have Kumagai and Oba's correction, and vertical levels that of Gake et al., both in our own code, with the film's dielectric constants from perturbation theory in r²SCAN, at Γ in one to three of its cells.", "known_error": "In our tests, mostly on vacancies, H and main-group guests in oxides and nitrides, a site's thermodynamic level in HSE06 moved by 0.05 eV in VASP at the same structures (root mean square), by 0.2 in a cell four times as large, and by 0.2 with 60% more starts, which moved a mean of six sites by 0.1. Most hardly moved, and a few by 1 eV or more. Those starts moved HSE06's vertical levels by 0.4 eV, and formation energies in both HSE06 and r²SCAN by 0.2, apart from two sites in Si₃N₄. Where we compared them, HSE06's gaps of such cells lay from about 1.5 eV under measured ones (SiO₂ and AlN) to about 1 over (Nb₂O₅), so whether a level near an edge is in a real film's gap isn't settled.", "check_against_measurements": "We found no measured level of an identified defect in an amorphous nitride. In HSE06, eleven vertical levels in amorphous oxides were 0.9 eV from measured absorption, photoemission and detrapping energies (root mean square), which misses our bar of 0.6, though an absorption also has the attraction that these leave out. The error in a change was 1.2 eV, against 2.1 for predicting none. HSE06's thermodynamic levels in two silicate glasses failed against redox potentials in melts: under 80% of pairs were in order, and changes were worse than predicting none. A melt compensates each charge and these cells don't, and the errors follow the defect's charge, by about 1 eV for each unit.", "warnings": [], "definitions": "A level is the Fermi level at which two relaxed charges are equal in energy, whatever barrier lies between them. A vertical level keeps the atoms of its first charge, and has no attraction between electron and hole. Each method's edges are its own highest filled and lowest empty levels of the same cell with nothing added. They can be tail states, and they and the film's own traps can lie on the miscoordinated atoms that a fast quench leaves. U is the level at which a charge gains an electron less that at which it loses one. It is given only at sites where every carrier is on or beside the defect, and the spin on the Pb changes in both steps with no bond between anions made or broken, so its mean needn't be the difference of the mean levels. A carrier counts as spread if under about half of it lies in a sphere of 15 atoms' volume. So small a cell can't hold a shallow, hydrogen-like state. A state with no unpaired electron is spin-restricted. Each method has its own state of each charge, which is the lowest that it found, except that one with a spread carrier has to be 0.7 eV lower to count, and one with a carrier trapped elsewhere 0.5 eV. Charges that weren't tried can be lower, as the film itself can trap further carriers. A bond is any contact within 0.45 Å of the covalent radii's sum that no third atom bridges at over 80°. Formation energies have the Fermi level at the method's own valence edge, and exchange atoms with fcc Pb and Si. They leave out what the glass itself gained, where undoing the defect shows a gain. If the Pb held all the change, its formal valence would be the charge plus 4. An atom's spin or share is that in its Voronoi cell.", "charges_tried": ["+1", "0", "−1", "−2"], "site": "5 of 6", "place_angstrom": [8.1, 4.95, 5.23], "bonds_of_the_Si_that_was_there_in_r2scan": "N at 1.67, N at 1.69, N at 1.73, N at 1.76 Å", "the_host_cells_atoms_by_number_of_bonds_in_r2scan": {"N": {"3": 62, "4": 2}, "Si": {"4": 46, "5": 2}}, "structure_before_relaxing_made_from_the_r2scan_host": {"lattice_angstrom": [[10.525, -0.231, 0.111], [-0.231, 10.888, -0.115], [0.111, -0.115, 10.634]], "positions_angstrom": {"N1": [6.14, 2.13, 5.63], "N2": [4.15, 8.65, 9.41], "N3": [0.0, 9.87, 6.11], "N4": [9.1, 1.1, 1.69], "N5": [2.66, 4.14, 2.03], "N6": [0.7, 3.73, 5.88], "N7": [0.6, 5.98, 2.21], "N8": [2.1, 9.37, 7.78], "N9": [10.3, 8.04, 4.06], "N10": [5.44, 8.87, 4.57], "N11": [0.12, 5.37, 7.87], "N12": [2.52, 6.54, 8.42], "N13": [10.25, 6.74, 10.46], "N14": [2.95, 8.1, 3.12], "N15": [2.86, 10.4, 5.28], "N16": [4.92, 2.4, 8.09], "N17": [0.61, 7.28, 6.35], "N18": [9.26, -0.08, 9.71], "N19": [9.66, 2.34, 9.97], "N20": [4.09, 3.38, 10.2], "N21": [3.01, 10.22, 1.38], "N22": [3.93, 6.18, 0.25], "N23": [1.98, 7.76, 0.43], "N24": [7.97, 9.68, 3.12], "N25": [8.22, 8.2, 5.68], "N26": [0.35, 0.19, 3.72], "N27": [6.12, 10.61, 1.55], "N28": [1.26, 1.12, 6.49], "N29": [5.15, 4.62, 6.05], "N30": [10.47, 2.83, 3.38], "N31": [7.03, 5.16, 3.85], "N32": [1.1, 1.26, 0.99], "N33": [8.49, 5.02, 9.68], "N34": [3.44, 2.35, 5.84], "N35": [2.41, 1.85, 3.49], "N36": [1.78, 5.57, 4.56], "N37": [8.13, 8.81, 0.47], "N38": [6.83, 9.54, 8.66], "N39": [6.42, 5.4, 0.99], "N40": [5.69, 7.95, 1.97], "N41": [5.95, 7.3, 7.39], "N42": [8.55, 3.98, 1.61], "N43": [3.24, 7.78, 5.89], "N44": [8.38, 3.35, 5.62], "N45": [6.32, 7.19, 10.03], "N46": [8.67, 6.76, 2.26], "N47": [4.72, 10.14, 7.23], "N48": [7.15, 2.58, 10.06], "N49": [4.84, 0.74, 3.73], "N50": [4.03, 1.66, 1.36], "N51": [7.44, 1.88, 3.26], "N52": [3.21, 0.65, 9.47], "N53": [7.64, 5.71, 6.67], "N54": [7.04, 10.66, 5.75], "N55": [5.97, 4.81, 8.76], "N56": [2.23, 3.36, 8.13], "N57": [9.67, 5.49, 4.77], "N58": [7.55, 1.21, 7.78], "N59": [4.93, 3.42, 3.47], "N60": [4.44, 6.27, 3.86], "N61": [1.66, 4.91, 10.36], "N62": [8.75, 7.65, 8.43], "N63": [0.15, 9.09, 1.59], "N64": [9.34, 1.27, 5.51], "Si65": [6.0, 5.54, 7.22], "Si66": [1.6, 10.38, 6.49], "Si67": [8.34, 9.19, 9.41], "Si68": [9.95, 9.41, 3.14], "Si69": [3.11, 4.68, 0.42], "Si70": [2.07, 8.8, 1.75], "Si71": [3.39, 1.04, 4.69], "Si72": [2.76, 0.76, 0.57], "Si73": [5.68, 3.25, 9.38], "Si74": [6.94, 5.61, 9.91], "Si75": [6.44, 10.62, 7.35], "Si76": [1.4, 4.75, 3.05], "Si77": [4.68, 0.23, 2.08], "Si78": [8.56, 3.54, 10.53], "Si79": [7.62, 5.35, 2.2], "Si80": [7.73, 0.42, 2.46], "Si81": [8.31, 1.43, 9.26], "Si82": [0.03, 0.45, 5.46], "Si83": [3.52, 10.02, 8.53], "Si84": [10.05, 1.04, 0.24], "Si85": [0.92, 6.4, 0.55], "Si86": [4.72, 7.88, 3.34], "Si87": [3.43, 2.38, 8.95], "Si88": [5.4, 6.75, 0.8], "Si89": [5.9, 2.08, 3.99], "Si90": [7.67, 7.37, 7.05], "Si91": [4.92, 2.91, 6.47], "Si92": [7.75, 1.63, 6.09], "Si93": [7.14, 9.31, 4.81], "Si94": [3.21, 7.25, 9.87], "Si95": [9.61, 6.15, 8.97], "Si96": [9.91, 2.84, 5.18], "Si97": [3.59, 2.8, 2.58], "Si98": [9.41, 7.81, 1.01], "Si99": [4.15, 9.3, 5.74], "Si100": [0.47, 5.53, 5.91], "Si101": [5.34, 4.91, 4.3], "Si102": [8.87, 2.61, 2.54], "Si103": [2.08, 7.7, 7.17], "Si104": [0.91, 1.52, 2.78], "Si105": [9.96, 6.51, 3.39], "Si106": [2.89, 6.87, 4.43], "Si107": [6.92, 9.07, 1.65], "Si108": [1.61, 4.97, 8.63], "Si109": [10.02, 8.13, 5.72], "Si110": [5.72, 8.21, 8.82], "Si111": [1.89, 2.71, 6.55], "Pb112": [8.1, 4.95, 5.23]}}, "gap_in_hse06_ev": 4.1, "gap_in_r2scan_ev": 3.12, "levels": [{"charges": "+1/0", "above_valence_edge_in_hse06_ev": 0.75, "below_conduction_edge_in_hse06_ev": 3.35, "above_valence_edge_in_r2scan_ev": 0.17, "notes_on_hse06": ["Here a carrier lies mainly on the film's atoms beyond the defect's first neighbours at charge +1 and 0, in a trap that the film has anyway or that the defect made."]}, {"charges": "0/−1", "above_valence_edge_in_hse06_ev": 3.08, "below_conduction_edge_in_hse06_ev": 1.02, "above_valence_edge_in_r2scan_ev": 1.85, "notes_on_hse06": ["Here a carrier lies mainly on the film's atoms beyond the defect's first neighbours at charge 0 and −1, in a trap that the film has anyway or that the defect made."]}, {"charges": "−1/−2", "above_valence_edge_in_hse06_ev": 1.46, "below_conduction_edge_in_hse06_ev": 2.64, "above_valence_edge_in_r2scan_ev": 1.14, "notes_on_hse06": ["Here a carrier lies mainly on the film's atoms beyond the defect's first neighbours at charge −1, in a trap that the film has anyway or that the defect made."]}, {"charges": "0/−2", "above_valence_edge_in_hse06_ev": 2.27, "below_conduction_edge_in_hse06_ev": 1.83, "above_valence_edge_in_r2scan_ev": 1.49, "notes_on_hse06": ["Here a carrier lies mainly on the film's atoms beyond the defect's first neighbours at charge 0, in a trap that the film has anyway or that the defect made."]}], "states_in_hse06": [{"charge": "+1", "unpaired_electrons": 1, "carriers": "some trapped elsewhere in the film", "lowest_of_the_charges_tried_at_fermi_levels": "below 0.75 eV", "formation_energy_in_r2scan_ev": 5.22, "correction_included_in_hse06_ev": 0.45, "bonds_of_the_added_Pb": "N at 2.11, N at 2.12, N at 2.19 Å", "new_bonds_between_anions": ["N44–N64 at 1.45 Å"], "atoms_with_most_spin": [{"atom": "Pb112", "spin": 0.34}, {"atom": "N53", "spin": 0.15, "from_the_added_atom_angstrom": 2.1, "bonds": "Si at 1.71, Si at 1.73, Pb at 2.12 Å"}, {"atom": "N31", "spin": 0.14, "from_the_added_atom_angstrom": 2.2, "bonds": "Si at 1.71, Si at 1.71, Pb at 2.19 Å"}], "trapped_pairs": [{"what": "two holes, in a new bond", "mainly_on": [{"atom": "N44", "from_the_added_atom_angstrom": 3.3, "bonds": "N at 1.45, Si at 1.69, Si at 1.80 Å"}, {"atom": "N64", "from_the_added_atom_angstrom": 2.9, "bonds": "N at 1.45, Si at 1.73, Si at 1.76 Å"}]}], "unpaired_electrons_tried_in_either_method": [1], "starts": {"HSE06": 3, "r²SCAN": 19}, "largest_force_ev_per_angstrom": 0.021, "relaxed_positions_of_atoms_that_moved_over_0.15_angstrom": {"N1": [6.29, 2.27, 5.64], "N3": [-0.12, 9.96, 6.07], "N6": [0.69, 3.95, 6.26], "N11": [0.06, 5.19, 8.37], "N17": [0.54, 7.14, 6.37], "N19": [9.81, 2.5, 9.9], "N26": [0.03, 0.44, 3.81], "N30": [10.67, 2.95, 3.04], "N33": [8.42, 5.06, 9.8], "N36": [1.91, 5.42, 4.42], "N44": [9.36, 2.12, 7.56], "N47": [4.63, 10.01, 7.19], "N48": [7.23, 2.58, 9.91], "N51": [7.6, 1.87, 3.39], "N53": [7.75, 5.55, 6.96], "N54": [7.0, 10.47, 5.81], "N56": [2.01, 3.26, 8.24], "N57": [9.83, 5.46, 4.59], "N58": [7.13, 1.01, 7.89], "N64": [9.16, 1.63, 6.21], "Si75": [6.28, 10.39, 7.43], "Si76": [1.29, 4.62, 2.92], "Si81": [8.39, 1.49, 8.94], "Si82": [-0.16, 0.69, 5.57], "Si92": [7.48, 1.22, 6.25], "Si93": [7.12, 9.16, 4.79], "Si95": [9.52, 6.17, 9.15], "Si96": [10.48, 3.29, 8.06], "Si100": [0.61, 5.53, 5.55], "Si102": [9.02, 2.66, 2.53], "Si108": [1.72, 5.08, 8.76], "Pb112": [8.23, 4.28, 5.33]}}, {"charge": "0", "unpaired_electrons": 0, "carriers": "some trapped elsewhere in the film", "lowest_of_the_charges_tried_at_fermi_levels": "above 0.75 eV and below 2.27 eV", "formation_energy_in_r2scan_ev": 5.38, "bonds_of_the_added_Pb": "N at 2.17, N at 2.21, N at 2.30 Å", "new_bonds_between_anions": ["N44–N64 at 1.44 Å"], "trapped_pairs": [{"what": "two holes, in a new bond", "mainly_on": [{"atom": "N44", "from_the_added_atom_angstrom": 3.2, "bonds": "N at 1.44, Si at 1.69, Si at 1.80 Å"}, {"atom": "N64", "from_the_added_atom_angstrom": 2.9, "bonds": "N at 1.44, Si at 1.72, Si at 1.73 Å"}]}], "other_minima": [{"uncorrected_energy_over_this_in_hse06_ev": 0.37, "unpaired_electrons": 0}], "unpaired_electrons_tried_in_either_method": [0], "starts": {"HSE06": 3, "r²SCAN": 18}, "largest_force_ev_per_angstrom": 0.013, "relaxed_positions_of_atoms_that_moved_over_0.15_angstrom": {"N6": [0.69, 3.94, 6.24], "N11": [0.06, 5.19, 8.35], "N17": [0.55, 7.14, 6.37], "N19": [9.79, 2.49, 9.92], "N26": [0.03, 0.43, 3.81], "N30": [10.67, 2.95, 3.04], "N33": [8.43, 5.06, 9.81], "N36": [1.91, 5.41, 4.42], "N44": [9.38, 2.08, 7.57], "N47": [4.62, 10.01, 7.19], "N48": [7.22, 2.59, 9.92], "N51": [7.57, 1.85, 3.38], "N53": [7.8, 5.58, 6.97], "N54": [6.99, 10.45, 5.82], "N56": [2.02, 3.27, 8.22], "N57": [9.83, 5.49, 4.58], "N58": [7.12, 1.01, 7.9], "N64": [9.17, 1.53, 6.25], "Si75": [6.28, 10.38, 7.43], "Si76": [1.28, 4.62, 2.92], "Si81": [8.39, 1.49, 8.95], "Si82": [-0.15, 0.66, 5.58], "Si92": [7.47, 1.21, 6.25], "Si93": [7.12, 9.15, 4.79], "Si95": [9.51, 6.17, 9.13], "Si96": [10.46, 3.3, 8.01], "Si100": [0.59, 5.53, 5.52], "Si108": [1.71, 5.07, 8.75], "Pb112": [8.29, 4.17, 5.35]}}, {"charge": "−1", "unpaired_electrons": 1, "carriers": "some trapped elsewhere in the film", "formation_energy_in_r2scan_ev": 7.24, "correction_included_in_hse06_ev": 0.39, "bonds_of_the_added_Pb": "N at 2.18, N at 2.24, N at 2.33, Si at 2.80 Å", "new_bonds_between_anions": ["N19–N44 at 1.50 Å"], "atoms_with_most_spin": [{"atom": "Si96", "spin": 0.42, "from_the_added_atom_angstrom": 2.8, "bonds": "N at 1.72, N at 1.74, N at 1.79, Pb at 2.80 Å"}, {"atom": "Pb112", "spin": 0.11}], "trapped_pairs": [{"what": "two holes, in a new bond", "mainly_on": [{"atom": "N19", "from_the_added_atom_angstrom": 5.3, "bonds": "N at 1.50, Si at 1.76, Si at 1.79 Å"}, {"atom": "N44", "from_the_added_atom_angstrom": 4.0, "bonds": "N at 1.50, Si at 1.72, Si at 1.72 Å"}]}], "other_minima": [{"uncorrected_energy_over_this_in_hse06_ev": 0.09, "unpaired_electrons": 1}, {"uncorrected_energy_over_this_in_hse06_ev": 0.94, "unpaired_electrons": 1}], "unpaired_electrons_tried_in_either_method": [1], "starts": {"HSE06": 3, "r²SCAN": 28}, "largest_force_ev_per_angstrom": 0.035, "relaxed_positions_of_atoms_that_moved_over_0.15_angstrom": {"N3": [-0.11, 9.94, 6.01], "N6": [0.71, 3.96, 6.2], "N11": [0.02, 5.26, 8.27], "N19": [9.88, 2.53, 10.12], "N26": [0.18, 0.36, 3.75], "N30": [10.68, 2.94, 3.02], "N31": [6.94, 5.27, 3.75], "N33": [8.43, 5.06, 9.82], "N36": [1.91, 5.43, 4.37], "N44": [9.61, 2.4, 8.66], "N47": [4.6, 10.04, 7.19], "N53": [7.79, 5.62, 6.96], "N54": [6.94, 10.44, 5.83], "N57": [9.83, 5.47, 4.54], "N58": [7.22, 1.03, 7.84], "N64": [9.15, 1.52, 5.78], "Si66": [1.5, 10.42, 6.39], "Si75": [6.26, 10.43, 7.41], "Si76": [1.28, 4.62, 2.88], "Si81": [8.25, 1.43, 9.07], "Si82": [-0.16, 0.69, 5.5], "Si92": [7.6, 1.19, 6.17], "Si93": [7.11, 9.16, 4.79], "Si95": [9.5, 6.2, 9.11], "Si96": [9.92, 3.65, 7.51], "Si100": [0.6, 5.56, 5.47], "Si102": [8.99, 2.67, 2.61], "Pb112": [8.26, 4.17, 5.31]}}, {"charge": "−2", "unpaired_electrons": 0, "carriers": "on or beside the defect", "lowest_of_the_charges_tried_at_fermi_levels": "above 2.27 eV", "formation_energy_in_r2scan_ev": 8.37, "correction_included_in_hse06_ev": 0.35, "bonds_of_the_added_Pb": "N at 2.18, N at 2.24, N at 2.29, Si at 2.95 Å", "other_minima": [{"uncorrected_energy_over_this_in_hse06_ev": 1.2, "unpaired_electrons": 0, "carriers": "some trapped elsewhere in the film"}], "unpaired_electrons_tried_in_either_method": [0, 2], "starts": {"HSE06": 2, "r²SCAN": 36}, "largest_force_ev_per_angstrom": 0.017, "relaxed_positions_of_atoms_that_moved_over_0.15_angstrom": {"N1": [6.33, 2.18, 5.7], "N3": [-0.1, 9.92, 6.0], "N6": [0.64, 3.98, 6.16], "N11": [-0.01, 5.23, 8.3], "N17": [0.54, 7.14, 6.32], "N19": [9.68, 2.41, 10.16], "N28": [1.16, 1.2, 6.4], "N30": [10.7, 2.93, 3.01], "N31": [6.93, 5.29, 3.77], "N33": [8.42, 5.06, 9.89], "N36": [1.92, 5.43, 4.37], "N38": [6.75, 9.4, 8.75], "N44": [8.85, 2.53, 7.65], "N47": [4.6, 10.01, 7.21], "N53": [7.87, 5.54, 6.97], "N54": [6.96, 10.47, 5.92], "N57": [9.83, 5.49, 4.51], "N58": [7.17, 0.96, 8.01], "N64": [9.02, 1.25, 5.3], "Si65": [6.15, 5.45, 7.25], "Si66": [1.48, 10.43, 6.4], "Si75": [6.26, 10.41, 7.46], "Si76": [1.28, 4.6, 2.88], "Si78": [8.51, 3.52, 10.68], "Si81": [8.35, 1.62, 9.06], "Si82": [-0.16, 0.63, 5.38], "Si90": [7.77, 7.24, 7.09], "Si92": [7.75, 1.29, 6.39], "Si95": [9.46, 6.18, 9.15], "Si96": [9.97, 3.67, 7.53], "Si100": [0.59, 5.59, 5.43], "Pb112": [8.24, 4.16, 5.19]}}]}